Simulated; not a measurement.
{"series": "Core levels of compounds of In, as free molecules", "what_changes": "the ligands", "about": "These values are gathered from the members' own records, and the series may have further members that aren't given here. A pair of members is compared in the methods that have both. The methods disagree on it if two put it in opposite orders, each by more than any stated margin, and it's otherwise too close to tell if one is within that margin. Signs are counted likewise. A percentage is null where the mean size is within the margin. Agreement between methods doesn't show that they're right.", "quantities": [{"quantity": "In 3d5/2 binding energy from the vacuum level, in eV", "methods_and_checks": ["Plane-wave PAW DFT in VASP 6.6.1, as the difference of total energies with and without a core hole, corrected on a surface for the hole's periodic images. Each functional takes the same structure, which r²SCAN+rVV10 in our DFT code relaxed, mostly from a learned potential's proposal. Each element's binding energies are tied to one measured line, so the functionals' agreement on their size shows little, and it's their changes between members that test them. The runs have a frozen core, and on our test molecules r²SCAN's 2p shifts of Al, Si, P and S were on average 6 to 7% larger than all-electron PySCF's, by up to 0.6 eV, and some metals' were off by as large a share or more. A small shift whose initial- and final-state parts nearly cancel can be off by a larger one. A member with unlike atoms of an element gives the sort that its note names. Unless the quantity names an element, that atom can be of another element from one member to the next, as the one that binds comes first. Outside metals each face has its own zero, its vacuum level, so a change of binding energy between faces includes that of their potentials, and spectra wouldn't show it as it stands. Members can differ in their site and coverage, and their own records have the known errors."], "members": [{"member": "InCl3", "note": "3d5/2 of In bonded to 3 Cl; its sort is unchecked against measurements", "r²SCAN": 453.29, "HSE06": 453.34, "RPBE": 453.05, "PBEsol": 453.15}, {"member": "InBr3", "note": "3d5/2 of In bonded to 3 Br; its sort is unchecked against measurements", "r²SCAN": 452.93, "HSE06": 452.97, "RPBE": 452.66, "PBEsol": 452.78}, {"member": "InI3", "note": "3d5/2 of In bonded to 3 I; its sort is unchecked against measurements", "r²SCAN": 452.42, "HSE06": 452.47, "RPBE": 452.16, "PBEsol": 452.28}, {"member": "InMe2Cl", "note": "3d5/2 of In bonded to 2 C and Cl; its sort is unchecked against measurements", "r²SCAN": 451.48, "HSE06": 451.5, "RPBE": 451.33, "PBEsol": 451.44}, {"member": "InCp", "note": "3d5/2 of In bonded to 5 C; its sort is unchecked against measurements", "r²SCAN": 450.65, "HSE06": 450.64, "RPBE": 450.52, "PBEsol": 450.65}, {"member": "InMe3", "note": "3d5/2 of In bonded to 3 C; its sort is unchecked against measurements", "r²SCAN": 450.49, "HSE06": 450.49, "RPBE": 450.4, "PBEsol": 450.5}, {"member": "InMe2(OiPr)", "note": "3d5/2 of In bonded to O and 2 C; its sort is unchecked against measurements", "r²SCAN": 450.71, "HSE06": 450.75, "RPBE": 450.58, "PBEsol": 450.68}, {"member": "InEt3", "note": "3d5/2 of In bonded to 3 C; its sort is unchecked against measurements", "r²SCAN": 450.13, "HSE06": 450.14, "RPBE": 450.03, "PBEsol": 450.12}, {"member": "InMe2(dmp)", "note": "3d5/2 of In bonded to 3 C and N; its sort is unchecked against measurements", "r²SCAN": 449.16, "HSE06": 449.16, "RPBE": 449.08, "PBEsol": 449.16}, {"member": "In(NMe2)3", "note": "3d5/2 of In bonded to 3 N; its sort is unchecked against measurements", "r²SCAN": 450.1, "HSE06": 450.22, "RPBE": 450.01, "PBEsol": 450.07}, {"member": "InEt2(hmds)", "note": "3d5/2 of In bonded to N and 2 C; its sort is unchecked against measurements", "r²SCAN": 450.26, "HSE06": 450.27, "RPBE": 450.14, "PBEsol": 450.21}, {"member": "In(acac)3", "note": "3d5/2 of In bonded to 6 O; its sort is unchecked against measurements", "r²SCAN": 449.78, "HSE06": 449.85, "RPBE": 449.65, "PBEsol": 449.72}, {"member": "In(iPr-fmd)3", "note": "3d5/2 of In bonded to 6 N; its sort is unchecked against measurements", "r²SCAN": 449.21, "HSE06": 449.24, "RPBE": 449.07, "PBEsol": 449.13}], "agreement": {"margin": 0.1, "all methods": {"on_each_member's_sign": {"agree": 13, "disagree": 0}, "on_each_pair's_order": {"agree": 73, "disagree": 0, "too_close_to_tell": 5}}, "HSE06 against r²SCAN": {"on_each_member's_sign": {"agree": 13, "disagree": 0}, "on_each_pair's_order": {"agree": 74, "disagree": 0, "too_close_to_tell": 4}, "mean_difference": 0.0331, "mean_absolute_difference_as_percent_of_the_mean_size": 0.0, "mean_absolute_difference_in_changes_between_members_as_percent_of_their_mean_size": 2.6}, "RPBE against r²SCAN": {"on_each_member's_sign": {"agree": 13, "disagree": 0}, "on_each_pair's_order": {"agree": 75, "disagree": 0, "too_close_to_tell": 3}, "mean_difference": -0.148, "mean_absolute_difference_as_percent_of_the_mean_size": 0.0, "mean_absolute_difference_in_changes_between_members_as_percent_of_their_mean_size": 4.7}, "PBEsol against r²SCAN": {"on_each_member's_sign": {"agree": 13, "disagree": 0}, "on_each_pair's_order": {"agree": 74, "disagree": 0, "too_close_to_tell": 4}, "mean_difference": -0.0554, "mean_absolute_difference_as_percent_of_the_mean_size": 0.0, "mean_absolute_difference_in_changes_between_members_as_percent_of_their_mean_size": 4.2}}}, {"quantity": "Cl 2p3/2 binding energy from the vacuum level, in eV", "methods_and_checks": ["Plane-wave PAW DFT in VASP 6.6.1, as the difference of total energies with and without a core hole, corrected on a surface for the hole's periodic images. Each functional takes the same structure, which r²SCAN+rVV10 in our DFT code relaxed, mostly from a learned potential's proposal. Each element's binding energies are tied to one measured line, so the functionals' agreement on their size shows little, and it's their changes between members that test them. The runs have a frozen core, and on our test molecules r²SCAN's 2p shifts of Al, Si, P and S were on average 6 to 7% larger than all-electron PySCF's, by up to 0.6 eV, and some metals' were off by as large a share or more. A small shift whose initial- and final-state parts nearly cancel can be off by a larger one. A member with unlike atoms of an element gives the sort that its note names. Unless the quantity names an element, that atom can be of another element from one member to the next, as the one that binds comes first. Outside metals each face has its own zero, its vacuum level, so a change of binding energy between faces includes that of their potentials, and spectra wouldn't show it as it stands. Members can differ in their site and coverage, and their own records have the known errors."], "members": [{"member": "InCl3", "note": "2p3/2 of Cl bonded to In; its sort is unchecked against measurements", "r²SCAN": 205.93, "HSE06": 205.93, "RPBE": 205.83, "PBEsol": 205.96}, {"member": "InMe2Cl", "note": "2p3/2 of Cl bonded to In; its sort is unchecked against measurements", "r²SCAN": 204.24, "HSE06": 204.22, "RPBE": 204.2, "PBEsol": 204.31}], "agreement": {"margin": 0.1, "all methods": {"on_each_member's_sign": {"agree": 2, "disagree": 0}, "on_each_pair's_order": {"agree": 1, "disagree": 0}}, "HSE06 against r²SCAN": {"on_each_member's_sign": {"agree": 2, "disagree": 0}, "on_each_pair's_order": {"agree": 1, "disagree": 0}, "mean_difference": -0.01, "mean_absolute_difference_as_percent_of_the_mean_size": 0.0, "mean_absolute_difference_in_changes_between_members_as_percent_of_their_mean_size": 1.2}, "RPBE against r²SCAN": {"on_each_member's_sign": {"agree": 2, "disagree": 0}, "on_each_pair's_order": {"agree": 1, "disagree": 0}, "mean_difference": -0.07, "mean_absolute_difference_as_percent_of_the_mean_size": 0.0, "mean_absolute_difference_in_changes_between_members_as_percent_of_their_mean_size": 3.6}, "PBEsol against r²SCAN": {"on_each_member's_sign": {"agree": 2, "disagree": 0}, "on_each_pair's_order": {"agree": 1, "disagree": 0}, "mean_difference": 0.05, "mean_absolute_difference_as_percent_of_the_mean_size": 0.0, "mean_absolute_difference_in_changes_between_members_as_percent_of_their_mean_size": 2.4}}}, {"quantity": "C 1s binding energy from the vacuum level, in eV", "methods_and_checks": ["Plane-wave PAW DFT in VASP 6.6.1, as the difference of total energies with and without a core hole, corrected on a surface for the hole's periodic images. Each functional takes the same structure, which r²SCAN+rVV10 in our DFT code relaxed, mostly from a learned potential's proposal. Each element's binding energies are tied to one measured line, so the functionals' agreement on their size shows little, and it's their changes between members that test them. The runs have a frozen core, and on our test molecules r²SCAN's 2p shifts of Al, Si, P and S were on average 6 to 7% larger than all-electron PySCF's, by up to 0.6 eV, and some metals' were off by as large a share or more. A small shift whose initial- and final-state parts nearly cancel can be off by a larger one. A member with unlike atoms of an element gives the sort that its note names. Unless the quantity names an element, that atom can be of another element from one member to the next, as the one that binds comes first. Outside metals each face has its own zero, its vacuum level, so a change of binding energy between faces includes that of their potentials, and spectra wouldn't show it as it stands. Members can differ in their site and coverage, and their own records have the known errors."], "members": [{"member": "InMe2Cl", "note": "1s of C bonded to 3 H and In; its sort is unchecked against measurements", "r²SCAN": 290.08, "HSE06": 290.13, "RPBE": 290.05, "PBEsol": 290.19}, {"member": "InCp", "note": "1s of C bonded to H, 2 C and In; its sort is unchecked against measurements", "r²SCAN": 289.87, "HSE06": 289.88, "RPBE": 289.76, "PBEsol": 289.97}, {"member": "InMe3", "note": "1s of C bonded to 3 H and In; its sort is unchecked against measurements", "r²SCAN": 289.35, "HSE06": 289.39, "RPBE": 289.33, "PBEsol": 289.47}, {"member": "InMe2(OiPr)", "note": "1s of C bonded to 3 H and In; its sort is unchecked against measurements", "r²SCAN": 289.75, "HSE06": 289.79, "RPBE": 289.71, "PBEsol": 289.86}, {"member": "InEt3", "note": "1s of C bonded to 3 H and C; its sort is unchecked against measurements", "r²SCAN": 290.26, "HSE06": 290.27, "RPBE": 290.21, "PBEsol": 290.28}, {"member": "InMe2(dmp)", "note": "1s of C bonded to 3 H and In; its sort is unchecked against measurements", "r²SCAN": 288.73, "HSE06": 288.76, "RPBE": 288.7, "PBEsol": 288.84}, {"member": "In(NMe2)3", "note": "1s of C bonded to 3 H and N; its sort is unchecked against measurements", "r²SCAN": 290.94, "HSE06": 290.96, "RPBE": 290.86, "PBEsol": 290.93}, {"member": "InEt2(hmds)", "note": "1s of C bonded to 3 H and C; its sort is unchecked against measurements", "r²SCAN": 290.22, "HSE06": 290.24, "RPBE": 290.17, "PBEsol": 290.23}, {"member": "In(acac)3", "note": "1s of C bonded to 3 H and C; its sort is unchecked against measurements", "r²SCAN": 290.45, "HSE06": 290.49, "RPBE": 290.37, "PBEsol": 290.45}, {"member": "In(iPr-fmd)3", "note": "1s of C bonded to 3 H and C; its sort is unchecked against measurements", "r²SCAN": 289.81, "HSE06": 289.82, "RPBE": 289.77, "PBEsol": 289.83}], "agreement": {"margin": 0.1, "all methods": {"on_each_member's_sign": {"agree": 10, "disagree": 0}, "on_each_pair's_order": {"agree": 39, "disagree": 0, "too_close_to_tell": 6}}, "HSE06 against r²SCAN": {"on_each_member's_sign": {"agree": 10, "disagree": 0}, "on_each_pair's_order": {"agree": 41, "disagree": 0, "too_close_to_tell": 4}, "mean_difference": 0.027, "mean_absolute_difference_as_percent_of_the_mean_size": 0.0, "mean_absolute_difference_in_changes_between_members_as_percent_of_their_mean_size": 2.5}, "RPBE against r²SCAN": {"on_each_member's_sign": {"agree": 10, "disagree": 0}, "on_each_pair's_order": {"agree": 41, "disagree": 0, "too_close_to_tell": 4}, "mean_difference": -0.053, "mean_absolute_difference_as_percent_of_the_mean_size": 0.0, "mean_absolute_difference_in_changes_between_members_as_percent_of_their_mean_size": 4.6}, "PBEsol against r²SCAN": {"on_each_member's_sign": {"agree": 10, "disagree": 0}, "on_each_pair's_order": {"agree": 40, "disagree": 0, "too_close_to_tell": 5}, "mean_difference": 0.059, "mean_absolute_difference_as_percent_of_the_mean_size": 0.0, "mean_absolute_difference_in_changes_between_members_as_percent_of_their_mean_size": 8.8}}}, {"quantity": "O 1s binding energy from the vacuum level, in eV", "methods_and_checks": ["Plane-wave PAW DFT in VASP 6.6.1, as the difference of total energies with and without a core hole, corrected on a surface for the hole's periodic images. Each functional takes the same structure, which r²SCAN+rVV10 in our DFT code relaxed, mostly from a learned potential's proposal. Each element's binding energies are tied to one measured line, so the functionals' agreement on their size shows little, and it's their changes between members that test them. The runs have a frozen core, and on our test molecules r²SCAN's 2p shifts of Al, Si, P and S were on average 6 to 7% larger than all-electron PySCF's, by up to 0.6 eV, and some metals' were off by as large a share or more. A small shift whose initial- and final-state parts nearly cancel can be off by a larger one. A member with unlike atoms of an element gives the sort that its note names. Unless the quantity names an element, that atom can be of another element from one member to the next, as the one that binds comes first. Outside metals each face has its own zero, its vacuum level, so a change of binding energy between faces includes that of their potentials, and spectra wouldn't show it as it stands. Members can differ in their site and coverage, and their own records have the known errors."], "members": [{"member": "InMe2(OiPr)", "note": "1s of O bonded to C and In; its sort is unchecked against measurements", "r²SCAN": 535.75, "HSE06": 535.7, "RPBE": 535.69, "PBEsol": 535.95}, {"member": "In(acac)3", "note": "1s of O bonded to C and In; its sort is unchecked against measurements", "r²SCAN": 536.78, "HSE06": 536.72, "RPBE": 536.65, "PBEsol": 536.86}], "agreement": {"margin": 0.1, "all methods": {"on_each_member's_sign": {"agree": 2, "disagree": 0}, "on_each_pair's_order": {"agree": 1, "disagree": 0}}, "HSE06 against r²SCAN": {"on_each_member's_sign": {"agree": 2, "disagree": 0}, "on_each_pair's_order": {"agree": 1, "disagree": 0}, "mean_difference": -0.055, "mean_absolute_difference_as_percent_of_the_mean_size": 0.0, "mean_absolute_difference_in_changes_between_members_as_percent_of_their_mean_size": 1.0}, "RPBE against r²SCAN": {"on_each_member's_sign": {"agree": 2, "disagree": 0}, "on_each_pair's_order": {"agree": 1, "disagree": 0}, "mean_difference": -0.095, "mean_absolute_difference_as_percent_of_the_mean_size": 0.0, "mean_absolute_difference_in_changes_between_members_as_percent_of_their_mean_size": 6.8}, "PBEsol against r²SCAN": {"on_each_member's_sign": {"agree": 2, "disagree": 0}, "on_each_pair's_order": {"agree": 1, "disagree": 0}, "mean_difference": 0.14, "mean_absolute_difference_as_percent_of_the_mean_size": 0.0, "mean_absolute_difference_in_changes_between_members_as_percent_of_their_mean_size": 11.7}}}, {"quantity": "N 1s binding energy from the vacuum level, in eV", "methods_and_checks": ["Plane-wave PAW DFT in VASP 6.6.1, as the difference of total energies with and without a core hole, corrected on a surface for the hole's periodic images. Each functional takes the same structure, which r²SCAN+rVV10 in our DFT code relaxed, mostly from a learned potential's proposal. Each element's binding energies are tied to one measured line, so the functionals' agreement on their size shows little, and it's their changes between members that test them. The runs have a frozen core, and on our test molecules r²SCAN's 2p shifts of Al, Si, P and S were on average 6 to 7% larger than all-electron PySCF's, by up to 0.6 eV, and some metals' were off by as large a share or more. A small shift whose initial- and final-state parts nearly cancel can be off by a larger one. A member with unlike atoms of an element gives the sort that its note names. Unless the quantity names an element, that atom can be of another element from one member to the next, as the one that binds comes first. Outside metals each face has its own zero, its vacuum level, so a change of binding energy between faces includes that of their potentials, and spectra wouldn't show it as it stands. Members can differ in their site and coverage, and their own records have the known errors."], "members": [{"member": "InMe2(dmp)", "note": "1s of N bonded to 3 C and In; its sort is unchecked against measurements", "r²SCAN": 405.47, "HSE06": 405.54, "RPBE": 405.43, "PBEsol": 405.63}, {"member": "In(NMe2)3", "note": "1s of N bonded to 2 C and In; its sort is unchecked against measurements", "r²SCAN": 403.22, "HSE06": 403.28, "RPBE": 403.16, "PBEsol": 403.41}, {"member": "InEt2(hmds)", "note": "1s of N bonded to 2 Si and In; its sort is unchecked against measurements", "r²SCAN": 401.53, "HSE06": 401.56, "RPBE": 401.46, "PBEsol": 401.74}, {"member": "In(iPr-fmd)3", "note": "1s of N bonded to 2 C and In; its sort is unchecked against measurements", "r²SCAN": 402.72, "HSE06": 402.73, "RPBE": 402.61, "PBEsol": 402.86}], "agreement": {"margin": 0.1, "all methods": {"on_each_member's_sign": {"agree": 4, "disagree": 0}, "on_each_pair's_order": {"agree": 6, "disagree": 0}}, "HSE06 against r²SCAN": {"on_each_member's_sign": {"agree": 4, "disagree": 0}, "on_each_pair's_order": {"agree": 6, "disagree": 0}, "mean_difference": 0.0425, "mean_absolute_difference_as_percent_of_the_mean_size": 0.0, "mean_absolute_difference_in_changes_between_members_as_percent_of_their_mean_size": 1.7}, "RPBE against r²SCAN": {"on_each_member's_sign": {"agree": 4, "disagree": 0}, "on_each_pair's_order": {"agree": 6, "disagree": 0}, "mean_difference": -0.07, "mean_absolute_difference_as_percent_of_the_mean_size": 0.0, "mean_absolute_difference_in_changes_between_members_as_percent_of_their_mean_size": 1.8}, "PBEsol against r²SCAN": {"on_each_member's_sign": {"agree": 4, "disagree": 0}, "on_each_pair's_order": {"agree": 6, "disagree": 0}, "mean_difference": 0.175, "mean_absolute_difference_as_percent_of_the_mean_size": 0.0, "mean_absolute_difference_in_changes_between_members_as_percent_of_their_mean_size": 1.9}}}]}